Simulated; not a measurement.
{"material": "amorphous SiO₂/largely crystalline HfO₂ with an oxide layer of 75% Al and 25% W", "family": "dipole layers between amorphous silica and largely crystalline hafnia", "design": {"dopant": "W", "codopant": "Al", "share": 75}, "added_cations_1e14_per_cm2": {"Al": 5.44, "W": 1.81}, "method": "Learned potentials made this structure. NEP89 quenched the two films, and PET-MAD relaxed them, and then, with every mass set to 25 u, melted the middle of the stack at 5000 K, held it at 3200 K for 4.5 ps, cooled it to 1400 K in 9 ps and then to 100 K, and relaxed it. r²SCAN at 500 eV (PAW, Γ point, dipole correction) then relaxed it for up to 12 steps, towards 0.12 eV/Å. Atoms tagged 0 stayed where the potentials put them, and those tagged 2 moved as one body. The undoped stacks' and crystalline oxides' values were calculated beforehand in the DFT code, with the same PAW files. A threshold shift is the vacuum step of a blank, which is the same stack with a layer of HfO₂, less this stack's.", "check_against_measurements": "This method missed its check: for six elements, differences between mean shifts were 0.32 V off, where 0.25 was allowed and predicting no change gives 0.44. That supports a large change's direction, and not its size. The other quantities are unchecked. Measured with Al alone, in other stacks: +40 mV for each 10¹⁴/cm² (Suarez-Segovia et al., IEEE Electron Device Letters), and +0.12 V for 0.56 nm of its oxide (Zheng et al., IEEE Transactions on Electron Devices, 2022). No measured shift was compared for W.", "limits": "There is no silicon channel, gate metal or fixed charge, and the layer was put at the interface by hand. The potentials have no explicit long-range electrostatics. PET-MAD's energies favour large dipoles more than r²SCAN's do, so it probably exaggerates differences between layers. The slab's free faces can set its gap. The melt's height is fixed by an assumed volume for each oxide, which the added thickness mostly repeats.", "note": "This is one small glass. Its step scatters from glass to glass by 0.6 to 1.2 V, depending on the layer, so only the mean of many is a prediction. A state's shares are as the DFT code divides it among the atoms, and another division would give other shares.", "zero_of_the_shifts": "The blank only adds HfO₂ to HfO₂, which should shift nothing, yet its vacuum step lies 0.26 ± 0.05 V from that of the stack with no layer, for an unknown cause. So the zero of these shifts is unsure by about that much, and those from the blank were mostly more negative than the measured ones.", "threshold_shift_of_all_cells_V": {"mean": 0.065, "standard_error": 0.077, "cells": 125, "mean_from_the_stack_with_no_layer": 0.329}, "r2SCAN": {"vacuum_step_hafnia_less_silica_eV": -0.796, "slab_gap_eV": 2.707, "highest_filled_state_shares": {"Si": 0.0, "O": 0.95, "Hf": 0.05, "Al": 0.0, "W": 0.0}, "lowest_empty_state_shares": {"Si": 0.0, "O": 0.39, "Hf": 0.06, "Al": 0.0, "W": 0.55}, "threshold_shift_V": -0.165, "largest_force_left_eV_per_angstrom": 0.089, "dopants": {"Al": {"effective_coordination_number": 4.26, "oxygen_bond_angstrom": 1.807, "share_of_its_oxygens_on_Si": 0.26, "share_of_its_oxygens_on_Hf": 0.74}, "W": {"effective_coordination_number": 5.52, "oxygen_bond_angstrom": 1.925, "share_of_its_oxygens_on_Si": 0.23, "share_of_its_oxygens_on_Hf": 0.77}}, "Si_O_Si_bridges": 42, "oxygens_on_one_Si": 12, "O_O_bonds": 0}, "structure_from_the_learned_potentials": {"cell_angstrom": [10.5, 10.5, 29.0], "elements": "Si O Si O O Si Si O Si O O O O Si O Si O O O O Si O Si O O Si Si Si O O O O Si O O Si O O O Si O O O Si O Si O O O O O O O Si Si O O O O O O O Si Si Si O Si O O Si O O Hf Hf Hf Hf Hf O O O Hf Hf O Hf Hf O O O O O O Hf O O O O O O Hf Hf O Hf O O O O O O Hf O O O Hf O Hf O Hf Hf O O O O O Hf O Hf O O O O O Hf Hf O Hf Hf O O O O O O O O O O Al O O O O Al Al Al O W O O O O Al Al O W O O O", "tags": "11110010100100000000010111100001010100101010001010110011000111111111001122212222211122112112121211111212111212122212112122121212122112212111212211111111111111111111111", "positions_angstrom": [[7.106, 4.785, 9.116], [6.588, 5.18, 12.049], [0.913, 1.298, 11.466], [1.404, 0.543, 12.83], [0.617, 8.298, 5.849], [5.634, 7.336, 8.529], [5.702, 3.935, 11.493], [6.863, 6.361, 8.979], [8.933, 8.904, 14.917], [8.092, 10.269, 7.925], [0.619, 5.64, 5.984], [4.804, 7.828, 9.828], [3.835, 1.949, 5.358], [0.667, 4.243, 6.815], [4.625, 6.351, 7.703], [8.202, 0.136, 6.331], [4.425, 3.103, 7.6], [7.179, 9.641, 5.519], [0.771, 4.534, 8.413], [8.822, 2.155, 8.559], [4.677, 1.736, 8.438], [5.914, 3.983, 9.879], [8.435, 2.931, 7.192], [2.309, 8.713, 10.013], [2.44, 7.04, 14.492], [3.726, 7.831, 13.746], [3.412, 2.402, 11.343], [1.352, 7.004, 6.445], [7.817, 1.752, 6.208], [5.42, 7.312, 5.357], [9.778, 3.491, 6.492], [10.183, 8.51, 10.248], [3.579, 0.453, 6.002], [8.653, 3.621, 12.255], [2.006, 3.444, 6.382], [3.348, 7.547, 10.525], [9.753, 10.49, 5.85], [1.272, 7.04, 8.078], [3.604, 7.534, 12.129], [5.799, 8.831, 5.923], [3.634, 1.424, 12.611], [2.869, 7.014, 5.896], [1.8, 2.611, 11.174], [7.788, 0.97, 8.974], [6.238, 1.427, 8.762], [0.658, 9.84, 6.346], [8.394, 4.722, 10.058], [2.009, 0.063, 5.792], [0.214, 5.998, 10.347], [0.725, 9.852, 7.956], [7.951, 1.07, 10.613], [7.961, 1.212, 13.362], [3.978, 0.544, 7.58], [3.627, 3.347, 6.204], [10.181, 7.207, 11.262], [0.844, 0.369, 10.189], [5.976, 8.555, 7.516], [4.214, 4.76, 5.605], [7.401, 4.099, 7.715], [0.669, 7.423, 12.489], [8.843, 6.504, 11.945], [3.971, 1.841, 9.919], [8.188, 5.051, 11.635], [1.313, 5.859, 9.212], [8.285, 2.004, 11.951], [5.021, 7.223, 14.467], [0.896, 9.392, 9.538], [9.468, 9.417, 13.487], [4.566, 9.791, 5.441], [4.319, 6.324, 6.101], [9.943, 1.611, 12.068], [2.749, 6.107, 9.966], [6.908, 4.388, 22.111], [9.496, 2.635, 23.21], [4.245, 9.637, 23.202], [5.356, 6.129, 19.531], [9.498, 9.634, 23.207], [8.349, 0.888, 23.635], [5.499, 6.136, 21.626], [2.777, 6.137, 21.822], [1.662, 4.388, 22.114], [6.279, 7.121, 16.079], [1.544, 4.376, 19.848], [10.175, 0.689, 14.052], [9.495, 6.134, 23.209], [5.539, 4.391, 23.586], [8.963, 6.446, 19.094], [6.815, 4.531, 19.96], [0.289, 7.89, 23.576], [6.578, 0.88, 19.952], [3.506, 7.329, 16.788], [1.662, 7.888, 22.106], [8.198, 6.083, 16.397], [8.347, 4.388, 23.638], [9.821, 2.382, 15.234], [0.288, 4.383, 23.583], [10.075, 7.72, 15.283], [10.084, 2.108, 17.678], [10.479, 9.77, 19.517], [5.908, 2.701, 19.389], [7.481, 2.93, 18.04], [6.911, 7.883, 22.107], [1.064, 7.928, 19.901], [2.774, 2.64, 21.826], [6.513, 7.796, 19.988], [1.338, 0.048, 15.104], [0.976, 6.829, 17.498], [0.25, 2.63, 21.628], [2.877, 0.714, 18.177], [8.029, 6.134, 21.816], [3.502, 6.718, 19.416], [5.496, 2.646, 21.626], [6.912, 0.888, 22.108], [2.774, 9.638, 21.814], [6.711, 9.537, 18.914], [5.538, 0.889, 23.574], [8.264, 1.573, 16.642], [2.723, 8.154, 18.346], [8.348, 7.881, 23.635], [6.007, 8.397, 17.454], [8.024, 2.639, 21.821], [3.098, 7.891, 23.633], [4.635, 1.959, 17.956], [4.245, 2.639, 23.212], [6.687, 0.395, 17.191], [1.659, 0.887, 22.108], [6.783, 2.358, 15.526], [3.098, 0.886, 23.633], [1.35, 9.802, 18.022], [0.247, 9.639, 21.622], [5.539, 7.888, 23.579], [0.824, 3.333, 16.257], [0.281, 6.052, 19.418], [3.098, 4.391, 23.643], [4.247, 6.138, 23.212], [8.024, 4.938, 18.154], [5.498, 9.633, 21.619], [6.132, 5.678, 17.695], [3.927, 9.709, 18.857], [4.358, 4.147, 19.386], [0.254, 6.133, 21.629], [7.483, 8.318, 15.049], [0.288, 0.883, 23.582], [8.021, 9.635, 21.825], [9.107, 10.334, 15.765], [4.113, 3.837, 11.726], [9.984, 6.245, 16.404], [1.517, 0.999, 19.961], [3.515, 0.472, 16.288], [10.078, 4.686, 17.361], [4.941, 1.125, 14.603], [0.729, 6.96, 14.106], [2.297, 6.222, 16.191], [5.285, 1.204, 16.395], [9.532, 1.152, 19.907], [0.115, 2.493, 19.464], [9.569, 3.921, 19.696], [6.34, 2.579, 12.208], [3.473, 9.44, 13.933], [8.707, 9.415, 18.803], [2.833, 4.096, 18.584], [6.379, 1.829, 13.877], [1.828, 2.621, 18.108], [2.895, 0.725, 14.332], [2.206, 2.411, 14.917], [2.533, 4.636, 16.918], [0.681, 5.472, 15.198]]}, "structure_after_r2SCAN": {"cell_angstrom": [10.5, 10.5, 29.0], "elements": "Si O Si O O Si Si O Si O O O O Si O Si O O O O Si O Si O O Si Si Si O O O O Si O O Si O O O Si O O O Si O Si O O O O O O O Si Si O O O O O O O Si Si Si O Si O O Si O O Hf Hf Hf Hf Hf O O O Hf Hf O Hf Hf O O O O O O Hf O O O O O O Hf Hf O Hf O O O O O O Hf O O O Hf O Hf O Hf Hf O O O O O Hf O Hf O O O O O Hf Hf O Hf Hf O O O O O O O O O O Al O O O O Al Al Al O W O O O O Al Al O W O O O", "tags": "11110010100100000000010111100001010100101010001010110011000111111111001122212222211122112112121211111212111212122212112122121212122112212111212211111111111111111111111", "positions_angstrom": [[7.108, 4.786, 9.117], [6.632, 5.148, 12.061], [0.974, 1.294, 11.422], [1.478, 0.45, 12.721], [0.617, 8.298, 5.849], [5.634, 7.336, 8.529], [5.74, 3.912, 11.495], [6.863, 6.361, 8.979], [8.996, 8.754, 14.766], [8.092, 10.269, 7.925], [0.619, 5.64, 5.984], [4.79, 7.842, 9.802], [3.835, 1.949, 5.358], [0.667, 4.243, 6.815], [4.625, 6.351, 7.703], [8.202, 0.136, 6.331], [4.425, 3.103, 7.6], [7.179, 9.641, 5.519], [0.771, 4.534, 8.413], [8.822, 2.155, 8.559], [4.677, 1.736, 8.438], [5.913, 3.996, 9.88], [8.435, 2.931, 7.192], [2.3, 8.695, 10.002], [2.508, 6.94, 14.404], [3.792, 7.721, 13.662], [3.449, 2.393, 11.342], [1.352, 7.004, 6.445], [7.817, 1.752, 6.208], [5.42, 7.312, 5.357], [9.778, 3.491, 6.492], [10.174, 8.55, 10.248], [3.579, 0.453, 6.002], [8.714, 3.598, 12.238], [2.006, 3.444, 6.382], [3.34, 7.521, 10.484], [9.753, 10.49, 5.85], [1.272, 7.04, 8.078], [3.636, 7.438, 12.063], [5.799, 8.831, 5.923], [3.699, 1.345, 12.534], [2.869, 7.014, 5.896], [1.841, 2.632, 11.198], [7.788, 0.97, 8.974], [6.238, 1.427, 8.762], [0.658, 9.84, 6.346], [8.395, 4.714, 10.059], [2.009, 0.063, 5.792], [0.168, 6.027, 10.286], [0.725, 9.852, 7.956], [7.988, 1.04, 10.598], [8.017, 1.139, 13.295], [3.978, 0.544, 7.58], [3.627, 3.347, 6.204], [10.188, 7.226, 11.238], [0.898, 0.403, 10.124], [5.976, 8.555, 7.516], [4.214, 4.76, 5.605], [7.401, 4.099, 7.715], [0.76, 7.374, 12.399], [8.877, 6.492, 11.953], [3.977, 1.854, 9.906], [8.228, 5.033, 11.64], [1.302, 5.858, 9.198], [8.351, 1.981, 11.92], [5.095, 7.079, 14.326], [0.902, 9.402, 9.529], [9.514, 9.299, 13.339], [4.566, 9.791, 5.441], [4.319, 6.324, 6.101], [10.004, 1.585, 12.025], [2.739, 6.078, 9.943], [7.034, 4.216, 21.937], [9.622, 2.463, 23.036], [4.371, 9.465, 23.028], [5.45, 5.959, 19.375], [9.624, 9.463, 23.033], [8.475, 0.716, 23.461], [5.625, 5.964, 21.452], [2.904, 5.965, 21.648], [1.788, 4.216, 21.94], [6.363, 6.963, 15.932], [1.665, 4.187, 19.678], [10.249, 0.553, 13.946], [9.621, 5.962, 23.035], [5.666, 4.219, 23.412], [9.095, 6.299, 18.918], [6.932, 4.377, 19.792], [0.415, 7.718, 23.402], [6.707, 0.72, 19.782], [3.649, 7.155, 16.657], [1.788, 7.716, 21.932], [8.299, 5.914, 16.237], [8.474, 4.216, 23.464], [9.901, 2.243, 15.109], [0.414, 4.211, 23.409], [10.144, 7.58, 15.137], [10.169, 1.944, 17.541], [10.584, 9.591, 19.344], [6.031, 2.539, 19.236], [7.599, 2.782, 17.897], [7.037, 7.711, 21.933], [1.185, 7.759, 19.728], [2.901, 2.468, 21.652], [6.628, 7.619, 19.809], [1.397, -0.088, 14.994], [1.089, 6.681, 17.319], [0.376, 2.458, 21.454], [2.982, 0.549, 18.066], [8.156, 5.962, 21.642], [3.597, 6.548, 19.261], [5.622, 2.474, 21.452], [7.038, 0.716, 21.934], [2.901, 9.466, 21.64], [6.81, 9.368, 18.765], [5.664, 0.717, 23.4], [8.334, 1.434, 16.5], [2.837, 7.991, 18.192], [8.475, 7.709, 23.461], [6.128, 8.259, 17.279], [8.15, 2.468, 21.647], [3.224, 7.72, 23.459], [4.734, 1.795, 17.83], [4.372, 2.467, 23.038], [6.776, 0.246, 17.041], [1.785, 0.716, 21.934], [6.829, 2.255, 15.434], [3.224, 0.714, 23.459], [1.47, 9.644, 17.869], [0.373, 9.467, 21.448], [5.665, 7.716, 23.405], [0.906, 3.21, 16.111], [0.396, 5.873, 19.256], [3.224, 4.219, 23.469], [4.373, 5.966, 23.038], [8.127, 4.791, 17.999], [5.624, 9.462, 21.445], [6.236, 5.527, 17.542], [4.048, 9.538, 18.698], [4.471, 3.985, 19.218], [0.38, 5.961, 21.455], [7.556, 8.147, 14.878], [0.415, 0.711, 23.408], [8.147, 9.463, 21.651], [9.165, 10.176, 15.624], [4.16, 3.81, 11.765], [10.078, 6.102, 16.255], [1.656, 0.849, 19.793], [3.588, 0.33, 16.161], [10.191, 4.543, 17.214], [5.022, 0.98, 14.486], [0.814, 6.82, 13.985], [2.405, 6.084, 16.054], [5.364, 1.05, 16.268], [9.677, 0.976, 19.779], [0.229, 2.334, 19.304], [9.69, 3.773, 19.537], [6.399, 2.548, 12.166], [3.554, 9.328, 13.834], [8.814, 9.26, 18.63], [2.951, 3.929, 18.405], [6.431, 1.74, 13.789], [1.925, 2.469, 17.925], [2.964, 0.605, 14.235], [2.296, 2.29, 14.791], [2.642, 4.489, 16.75], [0.758, 5.32, 15.036]]}, "run_times": ["melt and quench of 2 cells with the learned potential PET-MAD, 64 runs (167 atoms): 2,477 to 5,431 s each on 4 vCPUs (AMD EPYC, Intel Xeon).", "r²SCAN relaxation, 128 runs (167 atoms): 90 to 1,024 s each on 16 vCPUs (AMD EPYC, Intel Xeon).", "HSE06 single point, 4 runs (167 atoms): 403 to 511 s each on 16 vCPUs (AMD EPYC)."]}